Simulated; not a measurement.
{"molecule": "CuF(OH)", "what": "How fluoro(hydroxo)copper ionises, takes up an electron and breaks into ions, in the gas", "formula": "HCuFO", "ligands": {"OH": "hydroxo"}, "about": "Each species is calculated as one molecule in vacuum, in its lowest form found. Molecules are chosen to fill series, and some have never been made.", "series": ["The ions of MF(OH), in the gas", "The ions of Cu(OH)X, in the gas", "The ions of CuFX, in the gas", "The ions of CuF₂₋ₙ(OH)ₙ, in the gas", "Ions by the loss of F from MF(OH), in the gas", "Ions by the loss of X from Cu(OH)X, in the gas", "Ions by the loss of F from CuFX, in the gas", "Ions by the loss of OH from MF(OH), in the gas", "Ions by the loss of OH from Cu(OH)X, in the gas", "Ions by the loss of X from CuFX, in the gas"], "method": {"program": "PySCF 2.15.1, with density fitting. Our own code converges most of its orbitals, by direct minimisation, moves the atoms, and does some of its sums in a faster order.", "structures": "Relaxed in ωB97X-D3(BJ) and def2-TZVP (def2-SVP on C and H past 12 atoms), with core potentials beyond Kr, and with diffuse s and p functions for an anion. Differences of its forces gave the harmonic vibrations. Hirshfeld's charges and spins rest on spherical, spin-restricted Hartree–Fock atoms in their ground configurations, with fractional fillings.", "search": "A neutral's shapes, conformers and spins were searched with the learned potential OrbMol-v2, and then with DFT. Each ion was relaxed in its likely spins, first in def2-SVP, from the neutral's structure, from forms that the potential proposed and, with up to 8 atoms, from stretched and bent ones. It's the lowest form that any start reached, even if its bonds changed. Other isomers weren't searched for, and may lie lower.", "energies": "Differences of single points on those structures, with all electrons and scalar relativity (X2C), in x2c-TZVPPall with diffuse s, p and d functions (on H, x2c-TZVPall with a diffuse s). Each electronic state is the lowest found in ωB97X-D3(BJ), and the other methods start from it. Open shells are unrestricted, and so is a singlet where that was found to lower it. The main method is ωB97M-V, whose VV10 term is added after convergence, and B2GP-PLYP is a double hybrid. Each species has the spin that is lowest in ωB97M-V, unless all three other functionals put another lower. PBE0, and r²SCAN more so, tend to spread a hole or an extra electron too widely, which makes such ions too stable. An anion counts only if it holds its electron, in ωB97M-V and at its own structure, since the energy of one that doesn't depends on the basis.", "CCSD(T)": "On BHandHLYP's determinant of the same state, in x2c-QZVPPall with diffuse s to f functions (on H, x2c-TZVPPall with diffuse s and p). The empty orbitals are cut to the natural ones with fillings over about 10⁻⁴, and MP2 adds the rest. The valence is correlated, with the outer core of groups 1 to 12 and the filled d shell of groups 13 and 14. It isn't extrapolated to a complete basis.", "shared_terms": "Every method's value includes the same spin–orbit shift, from two-component X2C with Boettger's screening, in a split-valence basis, with 30% exact and 70% non-collinear Slater exchange, whose spin part is scaled where a transition metal's spin would otherwise change. In tests that scaling itself lowered a state by up to 0.14 eV (2% of an ionisation energy), and which states had it isn't recorded. The shift can also miss much of a degenerate level's lowering, which matters most in small radicals of heavy metals. Adiabatic values and thresholds are for 0 K, with the same unscaled zero-point energies. Vertical ones have none. An affinity is positive where the anion lies below the neutral.", "neutrals_whose_search_was_refined_in_PBE0-D3(BJ)_in_dft": ["Cu(OH)", "CuF", "OH"]}, "checks_against_measurements": ["On 24 measured vertical ionisation energies of transition metals' compounds (d⁰ and d¹⁰ halides and oxides, metallocenes and two carbonyls), ωB97M-V is off by a mean of 0.22 eV (2.3%), which passes the limit of 5% that was set beforehand, as do its trends. It had no case like this one, so this counts as unchecked.", "On 23 measured adiabatic ionisation energies of transition metals' compounds (small oxides, carbonyls, Cp compounds and three monofluorides), ωB97M-V is off by a mean of 0.22 eV (2.9%), which passes the limit of 5% that was set beforehand, as do its trends. It had no case like this one, so this counts as unchecked.", "On 36 measured adiabatic electron affinities of transition metals' compounds (mostly oxides and carbonyls, with only two halides), ωB97M-V is off by a mean of 0.20 eV (9.8%), which passes the limit of 12% that was set beforehand, as do its trends. It had no case like this one, so this counts as unchecked.", "On 14 measured vertical detachment energies (two thirds of them of metal halides' closed-shell anions), ωB97M-V is off by a mean of 0.13 eV (2.7%), but that is too few to judge. It gave no value for 1 more. Its mean signed error is -2.0%, and its largest is 0.22 eV. Its differences between related molecules are 17% off, and 5 of the 5 that are clearly not zero have the right sign. The other methods' mean errors are PBE0-D3(BJ) 11.1% on 14, r²SCAN-D4 15.0% on 14, B2GP-PLYP-D3(BJ) 5.4% on 14, CCSD(T) 1.2% on 14.", "On 16 measured thresholds of dissociative ionisation (of halomethanes, three hydrides and three carbonyls), ωB97M-V is off by a mean of 0.25 eV (2.1%), which passes the limit of 3% that was set beforehand, as do its trends. It had no case like this one, so this counts as unchecked.", "Vertical affinities and the other thresholds have no check of their own."], "check_of_the_search": "120 of these molecules, of up to 25 atoms, were drawn at random and calculated again from other starts, with twice the search. Of 63 main-group ones, 59 kept their ionisation energies and adiabatic affinity within 0.05 eV (about 0.5% of an ionisation energy), and in 1 a value changed by over 0.2 eV or only one search found the ion. Of 57 with a transition metal, 54 kept their ionisation energies and adiabatic affinity within 0.05 eV (about 0.5% of an ionisation energy), and in none a value changed by over 0.2 eV or only one search found the ion.", "check_in_a_second_code": "Psi4 1.11 repeated ωB97M-V's single points for 56 small molecules drawn at random, from its own first guess and with no search for the electronic state. Of 99 adiabatic ionisation energies and affinities, 88 agree within 0.02 eV (about 0.2% of an ionisation energy, or 1% of an affinity), and 9 differ by over 0.1 eV. In 8 of those Psi4's total energies are the higher, as they would be if it stopped in a higher state. The median difference is 0.3 meV. ", "doubts": ["Some of these results are doubtful; see the notes after them."], "ionisation": {"vertical_ionisation_energy": {"eV": {"ωB97M-V": 11.36, "PBE0-D3(BJ)": 11.22, "r²SCAN-D4": 11.05, "B2GP-PLYP-D3(BJ)": 11.4, "CCSD(T)": 11.45}, "agreement": "They agree on its sign, and span 0.40 eV (4% of ωB97M-V's).", "of_which_eV": {"spin–orbit": 0.0}}, "adiabatic_ionisation_energy": {"eV": {"ωB97M-V": 11.13, "PBE0-D3(BJ)": 11.07, "r²SCAN-D4": 11.14, "B2GP-PLYP-D3(BJ)": 11.1, "CCSD(T)": 11.22}, "agreement": "They agree on its sign, and span 0.15 eV (1% of ωB97M-V's).", "of_which_eV": {"zero-point": -0.03, "spin–orbit": 0.0}}, "the_ion's_relaxation_from_the_neutral's_structure_in_ωB97M-V_eV": -0.19, "the_orbital_that_is_emptied_in_ωB97M-V": {"percent_on": {"Cu 3d": 63, "F 2p": 17, "Cu 4s": 13, "O 2p": 4}, "rms_radius_Å": 1.1, "without_that_electron_it_is_a": "triplet"}}, "attachment": {"vertical_electron_affinity": {"eV": {"ωB97M-V": 2.83, "PBE0-D3(BJ)": 2.67, "r²SCAN-D4": 2.59, "B2GP-PLYP-D3(BJ)": 3.6, "CCSD(T)": 3.06}, "agreement": "They agree on its sign, and span 1.01 eV (36% of ωB97M-V's).", "of_which_eV": {"spin–orbit": -0.01}}, "adiabatic_electron_affinity": {"eV": {"ωB97M-V": 2.96, "PBE0-D3(BJ)": 2.77, "r²SCAN-D4": 2.66, "B2GP-PLYP-D3(BJ)": 3.7, "CCSD(T)": 3.13}, "agreement": "They agree on its sign, and span 1.04 eV (35% of ωB97M-V's).", "of_which_eV": {"zero-point": 0.01, "spin–orbit": -0.01}}, "anion's_vertical_detachment_energy": {"eV": {"ωB97M-V": 3.21, "PBE0-D3(BJ)": 3.02, "r²SCAN-D4": 2.91, "B2GP-PLYP-D3(BJ)": 3.86, "CCSD(T)": 3.41}, "agreement": "They agree on its sign, and span 0.95 eV (30% of ωB97M-V's).", "of_which_eV": {"spin–orbit": -0.02}}, "the_ion's_relaxation_from_the_neutral's_structure_in_ωB97M-V_eV": -0.12, "the_extra_electron's_orbital_in_the_relaxed_anion_in_ωB97M-V": {"percent_on": {"Cu 3d": 65, "O 2p": 19, "Cu 4s": 8, "F 2p": 6}, "rms_radius_Å": 1.2, "without_that_electron_it_is_a": "doublet"}}, "breaking": {"a_threshold_is": "The least energy that an electron has to bring, for two parts at rest in their lowest forms. An ion can appear later than that, since no barrier or rate of breaking is calculated, and attachment happens only at the molecule's resonances, which aren't calculated either. A negative threshold means that the step gives out energy. To break a bond into neutrals or an ion pair, an electron usually has to excite the molecule first, which can take several eV more than the energy given. Only the breaks that are listed were calculated, and another, such as one within a ligand or the loss of H2 or HX, may need less.", "breaks": [{"parts": [{"species": "Cu(OH)", "name": "hydroxocopper", "spins": {"Cu(OH)": "singlet", "Cu(OH)⁺": "doublet", "Cu(OH)⁻": "doublet"}, "in_ωB97M-V_eV": {"adiabatic ionisation energy": 9.21, "adiabatic electron affinity": 0.89}}, {"species": "F", "name": "fluorine atom", "spins": {"F": "doublet", "F⁺": "triplet", "F⁻": "singlet"}, "in_ωB97M-V_eV": {"adiabatic ionisation energy": 17.43, "adiabatic electron affinity": 3.34}}], "thresholds": [{"bond dissociation energy at 0 K": "CuF(OH) → Cu(OH) + F", "eV": {"ωB97M-V": 3.86, "PBE0-D3(BJ)": 3.94, "r²SCAN-D4": 4.35, "B2GP-PLYP-D3(BJ)": 3.21, "CCSD(T)": 3.81}, "agreement": "They agree on its sign, and span 1.14 eV (30% of ωB97M-V's).", "of_which_eV": {"zero-point": -0.06, "spin–orbit": 0.01}}, {"dissociative ionisation": "e⁻ + CuF(OH) → Cu(OH)⁺ + F + 2 e⁻", "eV": {"ωB97M-V": 13.07, "PBE0-D3(BJ)": 13.08, "r²SCAN-D4": 13.48, "B2GP-PLYP-D3(BJ)": 12.65, "CCSD(T)": 13.19}, "agreement": "They agree on its sign, and span 0.83 eV (6% of ωB97M-V's).", "of_which_eV": {"zero-point": -0.09, "spin–orbit": 0.01}, "dissociation_energy_of_CuF(OH)⁺_into_these_in_ωB97M-V_eV": 1.94}, {"dissociative ionisation": "e⁻ + CuF(OH) → Cu(OH) + F⁺ + 2 e⁻", "eV": {"ωB97M-V": 21.29, "PBE0-D3(BJ)": 21.37, "r²SCAN-D4": 21.88, "B2GP-PLYP-D3(BJ)": 20.57, "CCSD(T)": 21.13}, "agreement": "They agree on its sign, and span 1.31 eV (6% of ωB97M-V's).", "of_which_eV": {"zero-point": -0.06, "spin–orbit": 0.01}, "dissociation_energy_of_CuF(OH)⁺_into_these_in_ωB97M-V_eV": 10.16}, {"dissociative attachment": "e⁻ + CuF(OH) → Cu(OH)⁻ + F", "eV": {"ωB97M-V": 2.97, "PBE0-D3(BJ)": 2.93, "r²SCAN-D4": 3.18, "B2GP-PLYP-D3(BJ)": 2.26, "CCSD(T)": 2.86}, "agreement": "They agree on its sign, and span 0.92 eV (31% of ωB97M-V's).", "of_which_eV": {"zero-point": -0.08, "spin–orbit": 0.01}, "dissociation_energy_of_CuF(OH)⁻_into_these_in_ωB97M-V_eV": 5.93}, {"dissociative attachment": "e⁻ + CuF(OH) → Cu(OH) + F⁻", "eV": {"ωB97M-V": 0.53, "PBE0-D3(BJ)": 0.72, "r²SCAN-D4": 1.06, "B2GP-PLYP-D3(BJ)": -0.15, "CCSD(T)": 0.46}, "agreement": "They disagree on its sign, and span 1.21 eV (228% of ωB97M-V's).", "of_which_eV": {"zero-point": -0.06, "spin–orbit": 0.01}, "dissociation_energy_of_CuF(OH)⁻_into_these_in_ωB97M-V_eV": 3.49}, {"ion pair": "e⁻ + CuF(OH) → Cu(OH)⁺ + F⁻ + e⁻", "eV": {"ωB97M-V": 9.74, "PBE0-D3(BJ)": 9.86, "r²SCAN-D4": 10.19, "B2GP-PLYP-D3(BJ)": 9.29, "CCSD(T)": 9.85}, "agreement": "They agree on its sign, and span 0.90 eV (9% of ωB97M-V's).", "of_which_eV": {"zero-point": -0.09, "spin–orbit": 0.01}}]}, {"parts": [{"species": "CuF", "name": "copper monofluoride", "spins": {"CuF": "singlet", "CuF⁺": "doublet", "CuF⁻": "doublet"}, "in_ωB97M-V_eV": {"adiabatic ionisation energy": 10.36, "adiabatic electron affinity": 1.19}}, {"species": "OH", "name": "hydroxyl radical", "spins": {"OH": "doublet", "OH⁺": "triplet", "OH⁻": "singlet"}, "in_ωB97M-V_eV": {"adiabatic ionisation energy": 12.98, "adiabatic electron affinity": 1.7}}], "thresholds": [{"bond dissociation energy at 0 K": "CuF(OH) → CuF + OH", "eV": {"ωB97M-V": 2.8, "PBE0-D3(BJ)": 2.93, "r²SCAN-D4": 3.32, "B2GP-PLYP-D3(BJ)": 2.2, "CCSD(T)": 2.8}, "agreement": "They agree on its sign, and span 1.12 eV (40% of ωB97M-V's).", "of_which_eV": {"zero-point": -0.12, "spin–orbit": 0.01}}, {"dissociative ionisation": "e⁻ + CuF(OH) → CuF⁺ + OH + 2 e⁻", "eV": {"ωB97M-V": 13.15, "PBE0-D3(BJ)": 13.19, "r²SCAN-D4": 13.59, "B2GP-PLYP-D3(BJ)": 13.16, "CCSD(T)": 13.34}, "agreement": "They agree on its sign, and span 0.44 eV (3% of ωB97M-V's).", "of_which_eV": {"zero-point": -0.11, "spin–orbit": -0.01}, "dissociation_energy_of_CuF(OH)⁺_into_these_in_ωB97M-V_eV": 2.02}, {"dissociative ionisation": "e⁻ + CuF(OH) → CuF + OH⁺ + 2 e⁻", "eV": {"ωB97M-V": 15.77, "PBE0-D3(BJ)": 15.88, "r²SCAN-D4": 16.31, "B2GP-PLYP-D3(BJ)": 15.13, "CCSD(T)": 15.72}, "agreement": "They agree on its sign, and span 1.18 eV (7% of ωB97M-V's).", "of_which_eV": {"zero-point": -0.16, "spin–orbit": 0.01}, "dissociation_energy_of_CuF(OH)⁺_into_these_in_ωB97M-V_eV": 4.64}, {"dissociative attachment": "e⁻ + CuF(OH) → CuF⁻ + OH", "eV": {"ωB97M-V": 1.6, "PBE0-D3(BJ)": 1.6, "r²SCAN-D4": 1.8, "B2GP-PLYP-D3(BJ)": 0.95, "CCSD(T)": 1.58}, "agreement": "They agree on its sign, and span 0.85 eV (53% of ωB97M-V's).", "of_which_eV": {"zero-point": -0.12, "spin–orbit": 0.01}, "dissociation_energy_of_CuF(OH)⁻_into_these_in_ωB97M-V_eV": 4.56}, {"dissociative attachment": "e⁻ + CuF(OH) → CuF + OH⁻", "eV": {"ωB97M-V": 1.09, "PBE0-D3(BJ)": 1.35, "r²SCAN-D4": 1.7, "B2GP-PLYP-D3(BJ)": 0.46, "CCSD(T)": 1.02}, "agreement": "They agree on its sign, and span 1.24 eV (114% of ωB97M-V's).", "of_which_eV": {"zero-point": -0.11, "spin–orbit": 0.01}, "dissociation_energy_of_CuF(OH)⁻_into_these_in_ωB97M-V_eV": 4.05}, {"ion pair": "e⁻ + CuF(OH) → CuF⁺ + OH⁻ + e⁻", "eV": {"ωB97M-V": 11.45, "PBE0-D3(BJ)": 11.62, "r²SCAN-D4": 11.98, "B2GP-PLYP-D3(BJ)": 11.42, "CCSD(T)": 11.56}, "agreement": "They agree on its sign, and span 0.56 eV (5% of ωB97M-V's).", "of_which_eV": {"zero-point": -0.11, "spin–orbit": -0.01}}]}], "notes": ["In ωB97M-V the lowest dissociative ionisation here is e⁻ + CuF(OH) → Cu(OH)⁺ + F + 2 e⁻, at 13.07 eV. It's the lowest in the other methods too.", "In ωB97M-V the lowest dissociative attachment here is e⁻ + CuF(OH) → Cu(OH) + F⁻, at 0.53 eV. It's the lowest in the other methods too."]}, "structures": [{"species": "CuF(OH)", "spin": "doublet", "⟨S²⟩_in_ωB97M-V": 0.76, "starts_relaxed": {"by the learned potential": 24, "by DFT": 5}, "in_ωB97X-D3(BJ)": {"parts": [{"part": "Cu", "count": 1, "Hirshfeld_charge_e": 0.65, "Hirshfeld_spin": 0.61}, {"part": "F", "count": 1, "distances_Å": {"Cu–F": 1.735}, "Hirshfeld_charge_e": -0.42, "Hirshfeld_spin": 0.09}, {"part": "OH", "count": 1, "distances_Å": {"Cu–O": 1.733}, "Hirshfeld_charge_e": -0.23, "Hirshfeld_spin": 0.3}], "angles_degrees": {"F–Cu–O": [178]}, "zero_point_energy_eV": 0.384, "harmonic_wavenumbers_cm⁻¹": "59 188 605 703 778 3866", "atoms_Å": "Cu 0.000 0.000 0.000; F 1.542 -0.473 -0.640; O -1.569 0.450 0.581; H -1.639 0.813 1.471"}}, {"species": "CuF(OH)⁺", "spin": "triplet", "⟨S²⟩_in_ωB97M-V": 2.01, "spins_relaxed": ["singlet", "triplet", "quintet"], "electronic_energies_of_other_low_spins_over_this_one_eV": {"singlet": {"ωB97M-V": 0.04, "PBE0-D3(BJ)": 0.05, "r²SCAN-D4": 0.11, "B2GP-PLYP-D3(BJ)": 0.03, "note": "This is a mixture of spins (⟨S²⟩ is 1.00 in ωB97M-V), so the pure singlet's gap may differ much. It's probably about twice as large."}}, "starts_relaxed": {"by the learned potential": 54, "by DFT": 11}, "in_ωB97X-D3(BJ)": {"parts": [{"part": "Cu", "count": 1, "Hirshfeld_charge_e": 1.01, "Hirshfeld_spin": 0.83}, {"part": "F", "count": 1, "distances_Å": {"Cu–F": 1.683}, "Hirshfeld_charge_e": -0.27, "Hirshfeld_spin": 0.22}, {"part": "OH", "count": 1, "distances_Å": {"Cu–O": 1.902}, "Hirshfeld_charge_e": 0.26, "Hirshfeld_spin": 0.94}], "angles_degrees": {"F–Cu–O": [177]}, "zero_point_energy_eV": 0.351, "harmonic_wavenumbers_cm⁻¹": "144 148 379 624 752 3617", "atoms_Å": "Cu 0.000 0.000 0.000; F 1.055 1.296 -0.196; O -1.110 -1.526 0.237; H -2.095 -1.550 0.197"}}, {"species": "CuF(OH)⁻", "spin": "singlet", "starts_relaxed": {"by the learned potential": 22, "by DFT": 5}, "in_ωB97X-D3(BJ)": {"parts": [{"part": "Cu", "count": 1, "Hirshfeld_charge_e": 0.08}, {"part": "F", "count": 1, "distances_Å": {"Cu–F": 1.829}, "Hirshfeld_charge_e": -0.55}, {"part": "OH", "count": 1, "distances_Å": {"Cu–O": 1.837}, "Hirshfeld_charge_e": -0.53}], "angles_degrees": {"F–Cu–O": [177]}, "zero_point_energy_eV": 0.37, "harmonic_wavenumbers_cm⁻¹": "172 176 472 586 696 3867", "atoms_Å": "Cu 0.000 0.000 0.000; F 1.566 -0.650 -0.685; O -1.609 0.634 0.617; H -1.529 0.827 1.555"}}], "notes_on_the_results": {"doubts": ["The double hybrid lies 0.77 eV outside the other functionals' range for the vertical electron affinity (and over 0.6 eV for the anion's vertical detachment energy, the adiabatic electron affinity and 7 thresholds). Either side may be wrong, as where one determinant describes a species badly.", "The singlet of CuF(OH)⁺ lies too close to its triplet to be sure of its spin.", "In B2GP-PLYP-D3(BJ), CuF(OH) at the anion's structure slid away from the electronic state that it started in.", "In r²SCAN-D4 the adiabatic ionisation energy is above the vertical one, by up to 0.12 eV in electronic energy, which a method's own lowest structures and states couldn't give. These are single points on ωB97X-D3(BJ)'s, so at least one of the two values is poor there."]}, "run_times": ["search over shapes, conformers and spins, with the learned potential OrbMol-v2 (4 atoms): 12 s on 4 vCPUs (AMD EPYC).", "ωB97X-D3(BJ) relaxations of a neutral species, with its vibrations, and its single points in four functionals and with spin–orbit coupling, and its ions at that structure, its Hartree–Fock orbitals and its dipole in small fields, in PySCF, 5 runs (1 to 4 atoms): 14 to 409 s each on 4 vCPUs (AMD EPYC, Intel Xeon).", "CCSD(T) in a quadruple-zeta basis, in PySCF, 6 runs (4 atoms): 74 to 260 s each on 16 vCPUs (AMD EPYC).", "search over the ions' shapes, conformers and spins, with the learned potential OrbMol-v2, 2 runs (3 to 4 atoms): 17 to 21 s each on 4 vCPUs (AMD EPYC).", "ωB97X-D3(BJ) relaxations of a cation, with its vibrations, and its single points in four functionals and with spin–orbit coupling, in PySCF, 5 runs (1 to 4 atoms): 10 to 428 s each on 4 vCPUs (AMD EPYC, Intel Xeon).", "ωB97X-D3(BJ) relaxations of an anion, with its vibrations, and its single points in four functionals and with spin–orbit coupling, in PySCF, 5 runs (1 to 4 atoms): 13 to 197 s each on 4 vCPUs (AMD EPYC, Intel Xeon).", "CCSD(T) in a quadruple-zeta basis, in PySCF, 6 runs (2 to 3 atoms): 59 to 174 s each on 8 vCPUs (AMD EPYC, Intel Xeon).", "CCSD(T) in a quadruple-zeta basis, in PySCF, 6 runs (1 to 2 atoms): 7 to 8 s each on 4 vCPUs (AMD EPYC)."]}